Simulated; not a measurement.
{"material": "amorphous SiO₂/largely crystalline HfO₂ with an oxide layer of 75% In and 25% Ti", "family": "dipole layers between amorphous silica and largely crystalline hafnia", "design": {"dopant": "In", "codopant": "Ti", "share": 25}, "added_cations_1e14_per_cm2": {"In": 5.44, "Ti": 1.81}, "method": "Learned potentials made this structure. NEP89 quenched the two films, and PET-MAD relaxed them, and then, with every mass set to 25 u, melted the middle of the stack at 5000 K, held it at 3200 K for 4.5 ps, cooled it to 1400 K in 9 ps and then to 100 K, and relaxed it. r²SCAN at 500 eV (PAW, Γ point, dipole correction) then relaxed it for up to 12 steps, towards 0.12 eV/Å. Atoms tagged 0 stayed where the potentials put them, and those tagged 2 moved as one body. The undoped stacks' and crystalline oxides' values were calculated beforehand in the DFT code, with the same PAW files. A threshold shift is the vacuum step of a blank, which is the same stack with a layer of HfO₂, less this stack's.", "check_against_measurements": "This method missed its check: for six elements, differences between mean shifts were 0.32 V off, where 0.25 was allowed and predicting no change gives 0.44. That supports a large change's direction, and not its size. The other quantities are unchecked. No measured shift was compared for In. Measured with Ti alone, in other stacks: about +0.25 V for 1 nm of its oxide (Maeng et al., Applied Physics Letters 96, 082905, 2010).", "limits": "There is no silicon channel, gate metal or fixed charge, and the layer was put at the interface by hand. The potentials have no explicit long-range electrostatics. PET-MAD's energies favour large dipoles more than r²SCAN's do, so it probably exaggerates differences between layers. The slab's free faces can set its gap. The melt's height is fixed by an assumed volume for each oxide, which the added thickness mostly repeats.", "note": "This is one small glass. Its step scatters from glass to glass by 0.6 to 1.2 V, depending on the layer, so only the mean of many is a prediction. A state's shares are as the DFT code divides it among the atoms, and another division would give other shares.", "zero_of_the_shifts": "The blank only adds HfO₂ to HfO₂, which should shift nothing, yet its vacuum step lies 0.26 ± 0.05 V from that of the stack with no layer, for an unknown cause. So the zero of these shifts is unsure by about that much, and those from the blank were mostly more negative than the measured ones. This layer's mean shift is negative from the blank and positive from the stack with no layer, so the calculation doesn't show which way it moves a threshold.", "threshold_shift_of_all_cells_V": {"mean": -0.043, "standard_error": 0.065, "cells": 127, "mean_from_the_stack_with_no_layer": 0.22}, "r2SCAN": {"vacuum_step_hafnia_less_silica_eV": -0.357, "slab_gap_eV": 2.685, "highest_filled_state_shares": {"Si": 0.0, "O": 0.95, "Hf": 0.04, "Ti": 0.0, "In": 0.0}, "lowest_empty_state_shares": {"Si": 0.08, "O": 0.51, "Hf": 0.0, "Ti": 0.02, "In": 0.38}, "threshold_shift_V": -1.735, "largest_force_left_eV_per_angstrom": 0.06, "dopants": {"In": {"effective_coordination_number": 4.59, "oxygen_bond_angstrom": 2.124, "share_of_its_oxygens_on_Si": 0.3, "share_of_its_oxygens_on_Hf": 0.65}, "Ti": {"effective_coordination_number": 3.69, "oxygen_bond_angstrom": 1.813, "share_of_its_oxygens_on_Si": 0.5, "share_of_its_oxygens_on_Hf": 0.5}}, "Si_O_Si_bridges": 43, "oxygens_on_one_Si": 10, "O_O_bonds": 0}, "structure_from_the_learned_potentials": {"cell_angstrom": [10.5, 10.5, 29.0], "elements": "Si O Si Si Si O O O O Si O O Si O O O O O Si O O Si O O Si Si O Si O Si O O O O Si O O Si O Si O O O Si Si O Si Si Si O Si O O O Si O O O O O O O O Si O O O O O Si O O O Hf Hf Hf Hf Hf Hf O Hf O Hf O O O O O Hf Hf O O O O Hf O O O Hf O O O O O Hf O O O O Hf Hf Hf Hf O O O O O O O O Hf O Hf O O O Hf O O O O Hf O O O O Hf O Hf O O Hf O O Ti O O O In In In In In O In O O O O O O Ti O O", "tags": "111101100011101111100011001001100010010001111001001111000110010000110111121221211111212122211222211112121211212212112211112112211122112222221222111111111111111111111", "positions_angstrom": [[9.079, 8.833, 11.733], [8.082, 9.914, 12.382], [7.532, 6.67, 13.319], [2.632, 7.816, 9.37], [8.864, 7.868, 6.391], [2.793, 10.054, 12.325], [1.969, 7.466, 10.79], [5.533, 2.681, 6.728], [7.373, 4.471, 6.088], [2.384, 2.802, 8.944], [8.015, 2.188, 12.223], [8.954, 4.011, 10.406], [5.059, 5.408, 11.856], [10.433, 10.126, 8.619], [5.078, 10.453, 10.894], [9.002, 1.354, 9.87], [8.393, 8.392, 10.35], [2.676, 1.472, 9.844], [7.433, 7.716, 9.269], [9.747, 3.645, 5.439], [7.304, 3.575, 8.532], [9.928, 2.061, 5.819], [8.943, 7.441, 12.701], [4.429, 1.5, 13.05], [4.35, 5.27, 8.848], [6.373, 3.944, 7.239], [3.401, 9.246, 9.371], [0.784, 9.171, 7.607], [3.167, 4.187, 8.729], [2.08, 6.527, 12.106], [1.131, 5.2, 11.877], [6.188, 0.344, 5.709], [8.029, 0.079, 7.555], [1.421, 7.861, 8.292], [1.221, 3.665, 11.348], [2.064, 2.247, 7.48], [4.922, 0.519, 8.062], [3.819, 3.02, 13.05], [10.311, 8.581, 6.47], [8.949, 4.845, 6.221], [3.718, 6.763, 8.927], [4.992, 9.521, 13.559], [8.221, 5.445, 14.083], [8.371, 4.703, 9.061], [4.924, 9.885, 9.342], [1.906, 10.106, 6.924], [2.13, 1.106, 6.347], [9.058, 2.511, 11.05], [5.07, 1.144, 6.562], [5.334, 5.141, 7.579], [6.121, 9.161, 14.738], [0.048, 9.423, 11.558], [5.033, 4.021, 12.684], [7.553, 6.07, 9.486], [7.746, 10.481, 5.949], [3.649, 1.097, 5.764], [9.071, 6.394, 5.716], [5.088, 5.065, 10.277], [5.27, 2.17, 16.23], [9.815, 1.931, 7.448], [0.899, 1.515, 5.348], [7.071, 10.492, 14.79], [9.45, 4.824, 7.778], [9.256, 0.728, 8.387], [8.181, 7.773, 7.876], [7.981, 8.925, 5.509], [3.67, 6.18, 12.254], [0.086, 2.518, 11.751], [8.751, 1.072, 5.232], [4.347, 10.48, 12.393], [6.037, 8.632, 9.189], [1.132, 3.524, 9.742], [1.823, 9.066, 19.902], [7.109, 9.195, 23.339], [5.208, 7.776, 17.967], [8.859, 6.611, 22.24], [5.357, 1.359, 22.238], [1.776, 2.411, 18.496], [5.357, 6.608, 22.241], [5.414, 6.374, 20.127], [7.094, 5.216, 19.522], [8.618, 9.142, 19.314], [8.876, 2.488, 18.389], [1.888, 3.773, 19.963], [1.856, 10.49, 23.709], [0.27, 4.948, 15.126], [0.112, 5.202, 21.761], [3.693, 6.468, 18.006], [0.108, 9.198, 23.34], [1.857, 6.609, 22.244], [0.104, 10.452, 21.756], [8.928, 6.732, 16.289], [0.053, 0.927, 18.027], [3.606, 10.447, 21.754], [0.108, 3.946, 23.342], [7.109, 2.472, 21.95], [1.855, 2.796, 23.765], [5.47, 3.929, 19.243], [9.111, 7.409, 18.166], [1.799, 1.047, 20.056], [8.933, 6.396, 19.999], [8.859, 8.047, 23.767], [7.669, 4.074, 17.661], [5.357, 10.488, 23.71], [7.113, 10.414, 19.709], [0.109, 7.728, 21.95], [9.814, 0.926, 14.051], [1.53, 2.209, 16.272], [8.856, 10.488, 23.714], [3.56, 10.24, 19.605], [8.859, 1.36, 22.239], [3.608, 9.195, 23.338], [0.059, 10.106, 19.597], [1.858, 8.049, 23.768], [5.29, 1.116, 20.077], [2.167, 10.469, 15.329], [7.11, 10.445, 21.754], [3.607, 7.722, 21.952], [5.552, 9.172, 19.389], [0.182, 8.753, 18.012], [0.048, 9.041, 15.053], [5.359, 2.269, 18.168], [0.107, 2.48, 21.947], [0.107, 0.847, 15.884], [2.621, 3.12, 11.959], [7.109, 7.722, 21.951], [8.855, 5.238, 23.711], [1.918, 7.618, 18.363], [8.932, 1.1, 20.096], [2.009, 7.576, 16.138], [5.358, 2.796, 23.764], [3.604, 5.195, 21.758], [0.168, 4.938, 19.698], [8.789, 3.867, 19.9], [7.105, 5.196, 21.756], [3.607, 2.473, 21.95], [5.356, 5.237, 23.714], [3.606, 3.944, 23.341], [8.859, 2.796, 23.767], [1.855, 1.361, 22.236], [3.462, 8.984, 18.042], [5.358, 8.047, 23.765], [7.108, 3.944, 23.339], [1.858, 5.239, 23.721], [7.048, 6.819, 18.166], [1.793, 8.718, 14.839], [3.541, 1.219, 18.138], [7.135, 1.279, 18.213], [3.082, 3.816, 17.63], [1.962, 4.319, 15.989], [10.138, 6.9, 14.623], [3.507, 1.456, 15.713], [1.435, 0.281, 10.987], [3.643, 5.053, 19.593], [5.526, 8.738, 16.182], [8.798, 4.528, 15.95], [0.123, 3.567, 18.142], [0.292, 6.202, 18.126], [1.847, 6.39, 20.092], [1.524, 7.292, 13.422], [9.213, 2.317, 16.246], [6.404, 6.24, 12.224], [8.151, 0.799, 13.508], [3.198, 3.304, 14.509], [6.892, 7.827, 14.219]]}, "structure_after_r2SCAN": {"cell_angstrom": [10.5, 10.5, 29.0], "elements": "Si O Si Si Si O O O O Si O O Si O O O O O Si O O Si O O Si Si O Si O Si O O O O Si O O Si O Si O O O Si Si O Si Si Si O Si O O O Si O O O O O O O O Si O O O O O Si O O O Hf Hf Hf Hf Hf Hf O Hf O Hf O O O O O Hf Hf O O O O Hf O O O Hf O O O O O Hf O O O O Hf Hf Hf Hf O O O O O O O O Hf O Hf O O O Hf O O O O Hf O O O O Hf O Hf O O Hf O O Ti O O O In In In In In O In O O O O O O Ti O O", "tags": "111101100011101111100011001001100010010001111001001111000110010000110111121221211111212122211222211112121211212212112211112112211122112222221222111111111111111111111", "positions_angstrom": [[9.079, 8.903, 11.705], [8.105, 10.018, 12.32], [7.538, 6.751, 13.242], [2.651, 7.842, 9.336], [8.864, 7.868, 6.391], [2.787, 10.106, 12.365], [2.001, 7.531, 10.755], [5.533, 2.681, 6.728], [7.373, 4.471, 6.088], [2.384, 2.802, 8.944], [8.009, 2.282, 12.152], [8.996, 4.057, 10.379], [5.137, 5.474, 11.782], [10.433, 10.126, 8.619], [5.058, 10.482, 10.868], [9.025, 1.38, 9.86], [8.396, 8.436, 10.326], [2.632, 1.464, 9.841], [7.434, 7.729, 9.271], [9.747, 3.645, 5.439], [7.304, 3.575, 8.532], [9.928, 2.061, 5.819], [8.976, 7.514, 12.668], [4.415, 1.6, 12.957], [4.35, 5.27, 8.848], [6.373, 3.944, 7.239], [3.42, 9.261, 9.313], [0.784, 9.171, 7.607], [3.167, 4.187, 8.729], [2.134, 6.568, 12.036], [1.151, 5.267, 11.797], [6.188, 0.344, 5.709], [8.029, 0.079, 7.555], [1.421, 7.861, 8.292], [1.25, 3.735, 11.278], [2.064, 2.247, 7.48], [4.922, 0.519, 8.062], [3.892, 3.152, 12.914], [10.311, 8.581, 6.47], [8.949, 4.845, 6.221], [3.718, 6.763, 8.927], [5.015, 9.645, 13.537], [8.034, 5.414, 13.925], [8.367, 4.72, 9.05], [4.929, 9.892, 9.328], [1.906, 10.106, 6.924], [2.13, 1.106, 6.347], [9.089, 2.562, 11.015], [5.07, 1.144, 6.562], [5.334, 5.141, 7.579], [6.188, 9.268, 14.669], [0.059, 9.461, 11.512], [5.171, 4.07, 12.571], [7.56, 6.086, 9.476], [7.746, 10.481, 5.949], [3.649, 1.097, 5.764], [9.071, 6.394, 5.716], [5.148, 5.069, 10.221], [5.426, 2.426, 15.951], [9.815, 1.931, 7.448], [0.899, 1.515, 5.348], [7.159, 10.578, 14.739], [9.45, 4.824, 7.778], [9.256, 0.728, 8.387], [8.181, 7.773, 7.876], [7.981, 8.925, 5.509], [3.71, 6.177, 12.168], [0.136, 2.563, 11.704], [8.751, 1.072, 5.232], [4.35, 10.561, 12.367], [6.039, 8.642, 9.183], [1.112, 3.55, 9.68], [1.896, 9.369, 19.615], [7.21, 9.513, 23.044], [5.293, 7.95, 17.899], [8.96, 6.928, 21.946], [5.458, 1.677, 21.943], [1.874, 2.687, 18.235], [5.458, 6.926, 21.947], [5.494, 6.705, 19.799], [7.212, 5.466, 19.248], [8.702, 9.422, 19.023], [8.973, 2.745, 18.13], [1.976, 4.066, 19.685], [1.957, 10.808, 23.414], [0.335, 5.166, 14.906], [0.213, 5.52, 21.466], [3.728, 6.696, 17.737], [0.21, 9.515, 23.045], [1.958, 6.927, 21.95], [0.206, 10.769, 21.461], [8.972, 6.969, 16.004], [0.162, 1.207, 17.777], [3.707, 10.764, 21.459], [0.21, 4.263, 23.047], [7.21, 2.79, 21.655], [1.957, 3.113, 23.471], [5.566, 4.223, 19.021], [9.194, 7.689, 17.881], [1.905, 1.342, 19.778], [9.057, 6.692, 19.709], [8.96, 8.364, 23.472], [7.692, 4.268, 17.412], [5.458, 10.805, 23.416], [7.201, 10.689, 19.43], [0.21, 8.046, 21.655], [9.867, 1.085, 13.864], [1.605, 2.474, 16.028], [8.957, 10.806, 23.42], [3.673, 10.53, 19.336], [8.96, 1.678, 21.945], [3.71, 9.513, 23.044], [0.144, 10.382, 19.331], [1.959, 8.367, 23.474], [5.398, 1.436, 19.773], [2.27, 10.744, 15.16], [7.211, 10.763, 21.46], [3.708, 8.039, 21.658], [5.633, 9.459, 19.223], [0.259, 9.052, 17.702], [0.219, 9.313, 14.748], [5.507, 2.586, 17.89], [0.209, 2.797, 21.652], [0.233, 1.073, 15.679], [2.701, 3.237, 11.806], [7.21, 8.04, 21.656], [8.956, 5.555, 23.417], [2.0, 7.916, 18.086], [9.028, 1.387, 19.811], [2.13, 7.877, 15.873], [5.459, 3.113, 23.469], [3.705, 5.512, 21.464], [0.26, 5.24, 19.411], [8.89, 4.157, 19.622], [7.207, 5.514, 21.461], [3.708, 2.79, 21.656], [5.457, 5.554, 23.419], [3.708, 4.262, 23.047], [8.961, 3.114, 23.473], [1.956, 1.679, 21.941], [3.588, 9.215, 17.84], [5.459, 8.364, 23.47], [7.209, 4.261, 23.045], [1.959, 5.556, 23.426], [7.176, 7.041, 17.911], [1.974, 9.02, 14.557], [3.665, 1.486, 17.851], [7.243, 1.536, 17.927], [3.228, 4.032, 17.361], [2.042, 4.59, 15.779], [10.35, 7.177, 14.529], [3.621, 1.724, 15.556], [1.388, 0.39, 11.066], [3.717, 5.306, 19.322], [5.631, 8.88, 16.112], [8.844, 4.702, 15.686], [0.217, 3.844, 17.872], [0.377, 6.487, 17.812], [1.917, 6.69, 19.804], [1.638, 7.4, 13.311], [9.295, 2.543, 15.996], [6.414, 6.414, 12.089], [8.182, 0.921, 13.447], [3.268, 3.549, 14.33], [6.897, 7.934, 14.1]]}, "run_times": ["melt and quench of 2 cells with the learned potential PET-MAD, 64 runs (165 atoms): 2,012 to 5,506 s each on 4 vCPUs (AMD EPYC, Intel Xeon).", "r²SCAN relaxation, 127 runs (165 atoms): 102 to 1,129 s each on 16 vCPUs (AMD EPYC, Intel Xeon).", "HSE06 single point, 4 runs (165 atoms): 474 to 1,427 s each on 16 vCPUs (AMD EPYC, Intel Xeon)."]}